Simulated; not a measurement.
{"formula": "Fe2VAl", "space_group": "P4/mmm", "property": "magnetic ground state among collinear orders", "method": {"name": "r²SCAN", "program": "dft", "known_error": "On metals of V to Ni other than oxides and halides in our tests, it told rightly whether a magnet has a net moment or is an antiferromagnet in 82 of 96, made strong magnets' net moments 14% too large on average, and gave moments to 13 of 22 that have no magnetic order. Its competing phases and elements may have used any of our builds. Put on one zero, their energies agreed within 0.13 meV per atom in nine of ten, but about one magnetic run in fifty ended in another state."}, "notes": ["The moments are spins alone, and a site's is that within a sphere whose radius is about 0.4 of its atom's shortest bond.", "r²SCAN puts the magnetic metals Cr, Fe and Co too low in energy beside many of their compounds, so one that has been made can seem unstable, most of all where that element is among its competing phases.", "Plain r²SCAN's moments in the antiferromagnetic metals that we tested were about right where the measured ones are large, but 1 to 2 μB too high where those are about 2 μB or less. Plain r²SCAN also gives moments, small or large, to many metals that have no magnetic order."], "caution": "Some of these results are doubtful; see the notes after them.", "values": {"magnetic_order": "antiferromagnetic", "kind_of_order_is_decided_in_this_method": false, "net_moment_μB_per_formula_unit": 0.0, "site_moments_μB": {"Fe": [0.38, -0.38]}, "list_of_orders": [{"order": "the ground state's order (spins opposed in all of the Fe–Fe pairs at 2.84 Å)", "energy_meV_per_magnetic_atom": -0.7}, {"order": "no moments", "energy_meV_per_magnetic_atom": 0}]}, "structure": {"cell": {"a": 2.838, "c": 5.663}, "sites": [["Fe", "2g", 0, 0, 0.2389], ["V", "1c", 0.5, 0.5, 0], ["Al", "1d", 0.5, 0.5, 0.5]], "relaxed_in": "r²SCAN", "starting_structure": "a calculated one from the Open Quantum Materials Database"}, "ground_state": {"method": "r²SCAN", "program": "dft", "energy_above_hull_meV_per_atom": 64}, "notes_on_the_results": {"notes": ["By their coarse meshes of k-points, the list's energies can be several meV off.", "The crystal lies 64 meV per atom above another structure of this formula, one from the Materials Project in space group Fm-3m.", "The magnetic order is undecided, since the lowest states are too close to rank with confidence. The values are for one of them. Spins are parallel out to 2.71 Å, and opposed in all of the Fe–Fe pairs at 2.84 Å and in all at 2.96 Å. The spins form (111) layers 1.0 Å apart, two up and two down. DFT often gives a metal weak moments that the real one lacks, so this one's may not be real.", "This is the lowest state found from 19 collinear starts. The list's distances and energies, per Fe, are from rougher runs with fewer k-points, on the structure relaxed from parallel spins. With the full k-points, and relaxed only where that promised a gain, this state lies 0.6 meV per Fe below the state without moments. Relaxing this order promised next to no gain, so its structure is the one to which the parallel start relaxed."]}}